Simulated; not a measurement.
{"formula": "K3(B12H12)I", "space_group": "R-3m", "property": "Seebeck coefficient against doping and temperature", "of": {"carriers": "electrons"}, "method": {"name": "Boltzmann equation at a constant relaxation time, on r²SCAN's bands with spin–orbit coupling", "program": "The DFT code and BoltzTraP2 26.3.1", "known_error": "In our only tests with gaps over 1 eV in r²SCAN, on three oxides and TiCoSb, whose gaps reach 2.2 eV, it fell short of all 14 measured coefficients, typically by a third."}, "notes": ["BoltzTraP2 interpolated the bands from 76 k-points that symmetry leaves distinct, and misses further points near the edges by about 1 meV.", "Each mass is that of one parabolic band with as many electrons and the same conductivity or Seebeck coefficient.", "The values without an axis are for grains of all orientations side by side.", "While one sign of carrier conducts, the coefficient depends on how the relaxation time changes with energy, and not on its length. The second set of values has scattering in proportion to the density of states, which in doped crystals missed measurements by more, nearly always falling short, and sometimes had the wrong sign.", "The highest power factor is sought among the dopings of 10¹⁷ to 10²¹ per cm³ that give the coefficient the carriers' own sign, and leave the Fermi level within 0.5 eV of the gap.", "Doping only moves the Fermi level in the static crystal's bands, which is crude at 10²¹ per cm³. Phonon drag and polarons are left out, and whether the crystal can be so doped or so heated isn't calculated.", "The remaining notes are on the crystal's structure and ground state.", "The gap in r²SCAN is typically 20 to 30% too narrow, by our tests.", "With spin–orbit coupling a gap in r²SCAN is usually too narrow, so it needn't be nearer the real one than the gap without."], "caution": "Some of these results are doubtful; see the notes after them.", "values": {"net_doping_per_cm3": [1e+18, 1e+19, 1e+20, 1e+21], "seebeck_coefficient_microvolt_per_K": {"300 K": [-386, -197, -61, null], "600 K": [-477, -282, -113, null], "900 K": [-532, -335, -155, null]}, "seebeck_coefficient_with_scattering_by_density_of_states_microvolt_per_K": {"300 K": [-336, -154, -37, null], "600 K": [-426, -233, -74, null], "900 K": [-477, -282, -105, null]}, "seebeck_coefficient_by_axis_microvolt_per_K": {"a": {"300 K": [-387, -198, -61, null], "600 K": [-478, -283, -113, null], "900 K": [-532, -336, -156, null]}, "c": {"300 K": [-385, -196, -60, null], "600 K": [-475, -280, -111, null], "900 K": [-530, -333, -154, null]}}, "conductivity_over_relaxation_time_1e18_per_ohm_m_s": {"300 K": [0.064, 0.63, 5.9, null], "600 K": [0.061, 0.61, 5.8, null], "900 K": [0.059, 0.58, 5.6, null]}, "conductivity_over_relaxation_time_by_axis_1e18_per_ohm_m_s": {"a": {"300 K": [0.069, 0.69, 6.5, null], "600 K": [0.067, 0.67, 6.3, null], "900 K": [0.064, 0.64, 6.1, null]}, "c": {"300 K": [0.053, 0.53, 4.8, null], "600 K": [0.05, 0.5, 4.7, null], "900 K": [0.048, 0.47, 4.5, null]}}, "fermi_level_above_the_conduction_band_bottom_eV": {"300 K": [-0.05, 0.02, 0.17, null], "600 K": [-0.16, -0.03, 0.16, null], "900 K": [-0.29, -0.1, 0.13, null]}, "conductivity_mass_in_electron_masses": {"300 K": [0.44, 0.45, 0.47, null], "600 K": [0.46, 0.46, 0.49, null], "900 K": [0.48, 0.48, 0.51, null]}, "seebeck_mass_in_electron_masses": {"300 K": [0.43, 0.44, 0.44, null], "600 K": [0.44, 0.44, 0.45, null], "900 K": [0.45, 0.45, 0.46, null]}, "highest_power_factor_over_relaxation_time_1e10_W_per_m_K2_s": {"300 K": 2.7, "600 K": 7.5, "900 K": 14}, "doping_at_that_power_factor_per_cm3": {"300 K": 3e+19, "600 K": 7e+19, "900 K": 1e+20}, "seebeck_coefficient_at_that_power_factor_microvolt_per_K": {"300 K": -130, "600 K": -136, "900 K": -131}, "gap_of_these_bands_eV": 5.08}, "structure": {"cell": {"a": 10.193, "c": 11.193}, "sites": [["K", "9d", 0.5, 0, 0.5], ["B", "18h", 0.0579, 0.9421, 0.3801], ["B", "18h", 0.0939, 0.9061, 0.5285], ["H", "18h", 0.0989, 0.9011, 0.2951], ["H", "18h", 0.1605, 0.8395, 0.55], ["I", "3a", 0, 0, 0]], "relaxed_in": "r²SCAN", "starting_structure": "a measured one from the Crystallography Open Database"}, "ground_state": {"method": "r²SCAN", "program": "dft", "energy_above_hull_meV_per_atom": 6, "magnetic_order": "none"}, "notes_on_the_results": {"notes": ["The bands have a gap of 5.08 eV, against a gap of 5.30 eV without spin–orbit coupling.", "Within 0.3 eV of their bottom, the conduction bands have minima at Γ (one valley).", "A null Seebeck coefficient at one doping is where the Fermi level would lie over 0.5 eV beyond the gap, which wasn't calculated."]}, "run_times": {"this_property": ["r²SCAN+SOC single point with band energies, 3 runs (28 atoms, 32 k-points): from 19 s (bands at 23 k-points) to 38 s (bands at 63 k-points) on 16 vCPUs (Intel Xeon), summing to 79 s.", "BoltzTraP2, band interpolation and Boltzmann transport (28 atoms, 13 bands, 76 irreducible k-points): 3 s on 4 vCPUs (AMD EPYC).", "BoltzTraP2, band interpolation and search for valleys (28 atoms, 13 bands, 76 irreducible k-points): 2 s on 4 vCPUs (AMD EPYC).", "Together these used 21 vCPU-minutes."]}}